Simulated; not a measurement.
{"formula": "Al2O3", "space_group": "Pbcn", "property": "point defect", "of": {"defect": "interstitial H"}, "method": {"name": "r²SCAN supercell at one k-point, searched from several starting structures in PBEsol, corrected for its size, and set against HSE06's band edges", "program": "VASP 6.6.1, with our DFT code for the band edges and the permittivity, and pydefect 0.10.1 for the correction", "known_error": "Hydrogen's levels were 0.07 eV from measured ones on average in eight semiconductors, though in wide gaps it came out deep where a shallow state is also seen; formation energies were 0.5 eV off for Schottky and Frenkel pairs, nearly all in halides, and a like calculation of neutral oxygen vacancies was 0.8 eV off."}, "notes": ["Charges from +1 to −1 were calculated, in a supercell of 80 atoms whose images lie 9.6 Å apart. There, at one mean-value k-point, away from Γ, VASP relaxed 13 defect structures with PBEsol, and then, with r²SCAN, the best at each charge that the defect held. A relaxation stops, often at its first step in the second functional, once it is predicted to gain under 4 meV more in the first or 8 meV in the second, and that gain is counted. One that runs out of steps may have up to 50 meV left. The size correction (after Kumagai and Oba) uses a static permittivity of 9.9 to 13.8 by axis.", "Only its likeliest places were calculated, so a lower one may have been missed. Only the nearest neighbours are listed, so longer bonds may be left out. HSE06 often makes so wide a gap too narrow, by a few tenths of an eV or, in the widest, by over 2 eV, so levels may lie further from one edge or both than is given, and one just inside the true gap may be missed. The edges' error also passes into the formation energies of charged states, and of those with a shallow or localised carrier.", "The remaining notes are on the crystal's structure and ground state.", "The gap in r²SCAN is typically 20 to 30% too narrow, by our tests."], "values": {"host_band_gap_eV": 7.49, "stable_charges": [1, -1], "transition_levels": [{"charges": "+1/-1", "above_valence_band_eV": 5.49, "below_conduction_band_eV": 2.0}], "formation_energy_with_fermi_level_at_valence_band_top_eV": {"+1": -1.36, "0": 5.03, "-1": 9.62}, "formation_energy_with_fermi_level_in_mid_gap_eV": 2.38, "growth_for_these_energies": {"favours_the_defect": "most", "chemical_potentials_from_elements_at_0_K_eV": {"H": -0.71}, "in_equilibrium_with": ["H₂ gas at 1000 K and 1 bar"]}}, "structure": {"cell": {"a": 7.018, "b": 4.798, "c": 4.939}, "sites": [["Al", "8d", 0.1093, 0.2479, 0.031], ["O", "4c", 0, 0.9501, 0.25], ["O", "8d", 0.1541, 0.393, 0.3981]], "relaxed_in": "r²SCAN", "starting_structure": "a calculated one from the Materials Project"}, "ground_state": {"method": "r²SCAN", "program": "our DFT code", "energy_above_hull_meV_per_atom": 101, "magnetic_order": "none"}, "notes_on_the_results": {"notes": ["Aligned by the mean electrostatic potential, HSE06's valence-band top lies 0.89 eV below r²SCAN's, and its conduction-band bottom 0.02 eV above r²SCAN's, whose gap is 6.57 eV with the supercell's settings. Unless it is said below, a deep level stays put while those edges move, so its depth changes by that edge's shift.", "The level (+1/−1) takes more than one electron at once (negative U), and there the charge 0 lies 0.90 eV higher.", "At a charge of +1, it has 1 O at 1.05 Å. At a charge of −1, it has 2 Al at 1.56 to 1.61 Å.", "H₂ is taken as no richer than at 1000 K and 1 bar, and all else is at 0 K. Steam and hydrogen's other gaseous compounds are counted only as solids at 0 K, so in a crystal that hydrogen reduces easily the true formation energy is higher. With the Fermi level less than 1.36 eV above the valence-band top its energy is below zero, so it would form until it had pushed the Fermi level back.", "The remaining notes are on the crystal's structure and ground state.", "The crystal lies 101 meV per atom above another structure of this formula, a measured one (COD 2300448) in space group R-3c."]}, "run_times": {"this_property": ["Our DFT code, r²SCAN single point (20 atoms, 72 k-points): 9 s on 4 vCPUs (Intel Xeon Platinum 8375C).", "Our DFT code, HSE06 single point (20 atoms, 32 k-points): 9 s on 16 vCPUs (AMD EPYC).", "Our DFT code, r²SCAN single point with band energies (20 atoms, 96 k-points, bands at 4 k-points): 6 s on 16 vCPUs (AMD EPYC).", "Our DFT code, r²SCAN DFPT Γ-point phonons, permittivity and Born charges with their ground state (20 atoms, 72 k-points, further k-points of its own for the field's response): 20 s on 16 vCPUs (AMD EPYC).", "pydefect, finite-size charge corrections, 13 runs: 2 to 4 s each on 4 vCPUs (AMD EPYC), summing to 39 s.", "Its runs, timed or not, include those on the perfect crystal, and any on an element, but not those behind its hull of competing phases."]}}